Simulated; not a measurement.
{"step": "SiHBr* → SiBr* + H*", "face": "tetragonal MoSi₂(112)", "about": "Part of a network of reactions for the thermal atomic layer deposition of MoSi2 on itself. The slab was cut from the crystal at rev-vdW-DF2's lattice (a = 3.215, c = 7.867 Å), and is 8.3 Å thick, with its lowest 57% of atoms held and Si outermost. In rev-vdW-DF2 it had the lowest surface energy of 19 endings of 9 low-index faces that aren't polar, each in its smallest cell, at chemical potentials midway between those of the film's equilibria with its two neighbouring solids. In rev-vdW-DF2's tests of this slab with Cl, CO and an adatom, a finer k-mesh than the energies' moved an energy of adsorption by up to 0.02 eV (1.8%), a wider cell (where the site was the same) by 0.03 eV (2.3%), and more held layers by 0.09 eV (7.4%), where the percentages are of those energies' mean size. Its outer atoms shift off their symmetric places, in patterns that lie within 0.02 eV a cell of one another. The film is taken to be this form of the crystal, though it may grow in another, or be amorphous.", "method": "Plane-wave PAW DFT in our DFT code. rev-vdW-DF2 made the structures and vibrations, from starts that learned potentials proposed, and r²SCAN+rVV10, optB88-vdW and RPBE are single points on those structures. optB88-vdW is close kin to rev-vdW-DF2, so their agreement shows little, and RPBE has no dispersion, so it binds large fragments too weakly. A star marks what is adsorbed. Each fragment is alone in its cell on a clean face, where a film that grows is crowded and rough. Energies are electronic, with no zero-point energy unless they say so. The slab is Mo24Si60, with its lowest 48 atoms held, in a cell of 1.24 nm² by 25 Å, with a dipole correction. Its k-mesh is 2×2 shifted for structures and 3×3 for energies, which are extrapolated from a Gaussian smearing of 0.2 eV. Each energy had a search for lower electronic states. rev-vdW-DF2's also tested for a magnet, and the other methods have spin only where it found one. Wavenumbers are with the slab held still, so by the reduced mass the stretch of a bond to one of its atoms is too low, by up to about half where that atom is much the lighter. Reactants and products are each at their lowest found, and apart, from runs that aren't among those timed here. Atoms count as bonded within 1.22 times the sum of their covalent radii plus 0.1 Å, and hollows of different stacking aren't told apart.", "search": "The learned potential PET-MAD began 18 scans and 40 guesses with the bonds half made, and refined the lowest, which it also tried at 24 other places. Another learned potential climbed from 32 copies of the lowest tops. DFT tried 4 of the lowest paths, and a lower one may exist. Moves between sites and conformers are taken to be faster than the step. One calculator jumped between all these structures, which is the likely cause of any warning on its trajectory's energy.", "known_errors": ["Against 15 barriers of small molecules on Ru, Rh, Ir and NiAl, derived from measurements (three are those of functionals that match molecular beams, one of them RPBE), the mean absolute error was 0.41 eV (46% of the mean size) in rev-vdW-DF2, 0.50 (55%) in r²SCAN+rVV10, 0.35 (39%) in optB88-vdW and 0.16 (18%) in RPBE. On average rev-vdW-DF2 put the 7 from the gas 0.56 eV (77%) too low, the 5 splittings on the surface 0.29 eV (31%) too low and the 3 recombinations 0.28 eV (22%) too high. In rev-vdW-DF2, 29 differences between them of over 0.2 eV (0.87 on average) were 58% off, and 86% had the right sign. So rev-vdW-DF2 missed our pass mark (0.2 eV and 25%, with differences under 50% off and 85% right in sign). RPBE met it. Trends between faces are barely tested. No measured case had a halogen, a precursor or a large ligand, or was on Mo or a silicide.", "A random 162 steps were searched again on PET-MAD alone, about three times as hard and from another seed. In rev-vdW-DF2 its top was over 0.1 eV lower (about 14% of a typical barrier) in 24, and that much higher in 11. Only 10 of the lower ones were converged saddles that lead to the products, and those were at most 0.5 eV lower.", "As a test of the program alone, VASP made r²SCAN+rVV10 single points on the same structures for 1099 steps of smaller fragments without spin. Its barriers differed from our DFT code's by a mean 0.004 eV (0.6% of their mean size), and by at most 0.03."], "outcome": "The top is a saddle that was converged on DFT's forces, with a negative curvature along its mode. DFT relaxations from its two sides gave the structures before and after it. Those could stop at 0.05 eV/Å, so either may be a shelf and no true minimum.", "top_above_the_reactants_eV": {"rev-vdW-DF2": 0.59, "r²SCAN+rVV10": 0.68, "optB88-vdW": 0.64, "RPBE": 0.61, "range": "0.09 eV, 14% of their mean size (0.09 eV without RPBE)"}, "reaction_energy_eV": {"rev-vdW-DF2": -0.16, "r²SCAN+rVV10": -0.19, "optB88-vdW": -0.08, "RPBE": -0.21, "range": "0.13 eV, 81% of their mean size (0.11 eV without RPBE)", "signs": "agree"}, "rates": {"about": "By transition-state theory, at kT/h over the highest in free energy of the top and the two sides, with no tunnelling, diffusion or count of equivalent paths. Where two fragments meet, a constant is per site, and is to be multiplied by both coverages. The adsorbate's atoms vibrate harmonically on a rigid slab, with imaginary modes and those under 50 cm⁻¹ raised to that, which understates the entropy of what is loosely bound.", "°C": [200, 300, 400], "forward": {"rev-vdW-DF2_zero_point_change_to_the_top_eV": -0.06, "rev-vdW-DF2_prefactor_over_the_top_at_300_°C_per_s": "5.5e+12", "log10_rate_constant_per_s": {"rev-vdW-DF2": [7.1, 8.1, 8.8], "r²SCAN+rVV10": [6.1, 7.3, 8.1], "optB88-vdW": [6.5, 7.6, 8.4], "RPBE": [6.8, 7.9, 8.6], "range": [1.0, 0.8, 0.7], "range_without_RPBE": [1.0, 0.8, 0.7]}}, "backward": {"rev-vdW-DF2_zero_point_change_to_the_top_eV": -0.04, "rev-vdW-DF2_prefactor_over_the_top_at_300_°C_per_s": "4.7e+12", "log10_rate_constant_per_s": {"rev-vdW-DF2": [5.1, 6.4, 7.4], "r²SCAN+rVV10": [3.8, 5.4, 6.5], "optB88-vdW": [5.4, 6.7, 7.6], "RPBE": [4.3, 5.8, 6.8], "range": [1.6, 1.3, 1.1], "range_without_RPBE": [1.6, 1.3, 1.1]}}}, "in_rev-vdW-DF2": {"apart": {"SiHBr*": "Si to 1 Mo and 1 Si", "H*": "H to 1 Si", "SiBr*": "Si to 1 Mo and 4 Si"}, "along_the_path": {"before": {"eV_against_the_top_on_the_structures_mesh": -0.06, "parting_Si1–H2_Å": 1.71, "bonded": "Si to 1 Mo and 2 Si; H to 1 Mo"}, "top": {"eV_against_the_top_on_the_structures_mesh": 0.0, "parting_Si1–H2_Å": 1.99, "bonded": "Si to 1 Mo and 2 Si; H to 1 Mo"}, "after": {"eV_against_the_top_on_the_structures_mesh": -0.12, "parting_Si1–H2_Å": 2.59, "bonded": "Si to 1 Mo and 2 Si; H to 1 Mo and 1 Si"}}, "at_the_top": {"bonds_to_the_slab_Å": {"Si1–Si(s)": [2.27, 2.29], "Si1–Mo(s)": [2.55], "H2–Mo(s)": [1.78]}, "own_bonds_Å": {"Si1–Br3": 2.25}, "bader_charge_e": -0.33, "bader_charges_e": {"Si1": 0.6, "H2": -0.3, "Br3": -0.63}, "work_function_eV": {"clean": 4.58, "with_it": 4.65}, "d_band_centre_of_the_bonded_atoms_when_clean_eV": -0.28, "largest_move_of_a_slab_atom_Å": 0.57, "wavenumbers_cm-1": "440i 37 40 136 218 350 474 615 1616", "structure_Å": "Si1 0.00 0.00 1.09; H2 0.32 -1.89 0.55; Br3 -1.00 -0.43 3.05; Mo(s) -0.15 -1.34 -1.07; Si(s) -1.13 1.26 -0.43; Si(s) 2.13 0.16 0.25"}}, "doubts": ["Some of these results are doubtful; see the notes after them."], "notes_on_the_results": {"doubts": ["SiBr* moves distant atoms of the slab by up to 0.43 Å, so its energy may include a change of the face itself."]}, "run_times": ["a search for a fragment's poses with the learned potential PET-MAD (87 atoms): 232 s on 16 vCPUs (AMD EPYC).", "a search for a step's saddles with the learned potential PET-MAD (87 atoms): 621 s on 16 vCPUs (AMD EPYC).", "rev-vdW-DF2 search for a saddle and its ends in our DFT code, with the learned potential PET-MAD choosing the steps, 2 runs (87 atoms): 272 to 672 s each on 16 vCPUs (AMD EPYC).", "rev-vdW-DF2 relaxation of a slab in our DFT code (84 atoms): 23 s on 16 vCPUs (AMD EPYC).", "rev-vdW-DF2 single point on a slab in our DFT code, with a search for lower electronic states, 3 runs (84 to 87 atoms): 16 to 302 s each on 16 vCPUs (AMD EPYC).", "r²SCAN+rVV10 single point on a slab in our DFT code, with a search for lower electronic states, 2 runs (84 to 87 atoms): 92 to 147 s each on 16 vCPUs (AMD EPYC).", "optB88-vdW single point on a slab in our DFT code, with a search for lower electronic states, 2 runs (84 to 87 atoms): 29 to 55 s each on 16 vCPUs (AMD EPYC).", "RPBE single point on a slab in our DFT code, with a search for lower electronic states, 2 runs (84 to 87 atoms): 38 to 41 s each on 16 vCPUs (AMD EPYC).", "searches for saddles and their ends with a learned potential, and not DFT (87 atoms): 19 s on one shared H100.", "rev-vdW-DF2 force constants of an adsorbate by finite differences in our DFT code (87 atoms): 292 s on 16 vCPUs (AMD EPYC)."]}